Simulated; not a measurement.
{"formula": "Zr3Fe8Ir", "space_group": "R3m", "property": "magnetic ground state among collinear orders", "method": {"name": "r²SCAN", "program": "dft", "known_error": "On metals of V to Ni other than oxides and halides in our tests, it told rightly whether a magnet has a net moment or is an antiferromagnet in 82 of 96, made strong magnets' net moments 14% too large on average, and gave moments to 13 of 22 that have no magnetic order. Its competing phases and elements may have used any of our builds. Put on one zero, their energies agreed within 0.13 meV per atom in nine of ten, but about one magnetic run in fifty ended in another state."}, "notes": ["The moments are spins alone, and a site's is that within a sphere whose radius is about 0.4 of its atom's shortest bond.", "A label such as Zr1 counts that element's sites, in the structure's order.", "The values with spin–orbit coupling rest on a further run, with no atom moved and the spins started along c. All the others leave it out.", "Moments that are too large can reverse the polarisation's sign, as they do in iron.", "r²SCAN puts the magnetic metals Cr, Fe and Co too low in energy beside many of their compounds, so one that has been made can seem unstable, most of all where that element is among its competing phases.", "In our tests r²SCAN made most magnetic metals' net moments too large, a few by over half. A weak moment can be several times too large, and even a large one may not be real.", "The magnetic orders were compared without spin–orbit coupling, which is strong on Ir, and can change which is lowest."], "caution": "Some of these results are doubtful; see the notes after them.", "structure": {"cell": {"a": 4.944, "c": 24.284}, "sites": [["Zr", "3a", 0, 0, 0], ["Zr", "3a", 0, 0, 0.1285], ["Zr", "3a", 0, 0, 0.5102], ["Fe", "3a", 0, 0, 0.3167], ["Fe", "3a", 0, 0, 0.8168], ["Fe", "9b", 0.1669, 0.8331, 0.3994], ["Fe", "9b", 0.1673, 0.8327, 0.901], ["Ir", "3a", 0, 0, 0.6309]], "relaxed_in": "r²SCAN", "starting_structure": "a calculated one from the Alexandria database"}, "values": {"magnetic_order": "ferrimagnetic", "kind_of_order_is_decided_in_this_method": true, "net_moment_μB_per_formula_unit": 17.79, "magnetisation_T": 1.21, "site_moments_μB": {"Zr1": -0.47, "Zr2": -0.7, "Zr3": -0.55, "Fe1": 2.76, "Fe2": 2.55, "Fe3": 2.58, "Fe4": 2.63, "Ir": 0.82}, "spin_polarisation_at_fermi_level_percent": -31, "with_spin_orbit": {"sizes_of_spin_moments_μB": {"Zr": {"from": 0.46, "to": 0.69}, "Fe": {"from": 2.55, "to": 2.76}, "Ir": 0.81}, "net_spin_moment_μB_per_formula_unit": 17.91}, "without_it_on_the_same_k_points": {"sizes_of_spin_moments_μB": {"Zr": {"from": 0.46, "to": 0.69}, "Fe": {"from": 2.56, "to": 2.77}, "Ir": 0.84}, "net_spin_moment_μB_per_formula_unit": 17.98}, "list_of_orders": [{"order": "parallel spins on Fe1, Fe2, Fe3 and Fe4 with Zr2 and Zr3 opposed", "energy_meV_per_magnetic_atom": 0}, {"order": "spins opposed in all of the Fe1–Fe4 pairs at 2.45 Å, none of the Fe1–Fe3 pairs at 2.46 Å, none of the Fe2–Fe3 pairs at 2.49 Å and none of the Fe2–Fe4 pairs at 2.50 Å", "energy_meV_per_magnetic_atom": 57}, {"order": "spins opposed in none of the Fe1–Fe4 pairs at 2.45 Å, none of the Fe1–Fe3 pairs at 2.46 Å, none of the Fe2–Fe3 pairs at 2.49 Å and all of the Fe2–Fe4 pairs at 2.50 Å", "energy_meV_per_magnetic_atom": 73}]}, "ground_state": {"method": "r²SCAN", "program": "dft", "energy_above_hull_meV_per_atom": 57}, "notes_on_the_results": {"notes": ["By their coarse meshes of k-points, the list's energies can be several meV off.", "The polarisation is averaged over about 0.1 eV, and is negative since it favours the minority spin.", "This is the lowest state found from 20 collinear starts. The list's distances and energies, per Fe, are from rougher runs with fewer k-points, on the structure relaxed from parallel spins. With the two compared states relaxed and with the full k-points, the best other state of short period whose large spins aren't parallel (spins opposed in all of the Fe1–Fe4 pairs at 2.45 Å, all of Fe1–Fe3 at 2.46 Å, none of Fe2–Fe3 at 2.49 Å and none of Fe2–Fe4 at 2.50 Å) lies 123 meV per Fe higher. An order that turns over less often, as with two layers up and two down, or unevenly, as with one spin in four, lies closer to parallel spins, at +54 meV per Fe with the full k-points, but isn't counted as the best other state. At least one more order whose period is longer than the shortest in its direction lies closer too, and isn't counted either. The list leaves out further states, from +77 up."]}}